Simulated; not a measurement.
{"formula": "Mg2ScSbO6", "space_group": "R3", "property": "band gap under pressure", "method": {"name": "r²SCAN, from cells of slightly less and more volume with the shape and atoms relaxed, at 0 K", "program": "dft", "known_error": "In our tests of r²SCAN on nine mostly stiff crystals without moments, the gap's dE/d ln V was on average 1.0 eV from the measured one and its dE/dP 7 meV per GPa, though a soft crystal's error per GPa can be many times that."}, "notes": ["The slopes leave out spin–orbit coupling, which can change them.", "The remaining notes are on the crystal's structure and ground state.", "The gap in r²SCAN is typically 20 to 30% too narrow, by our tests."], "values": {"gap_slope_with_pressure_meV_per_GPa": 42.0, "gap_slope_with_log_volume_eV": -7.22, "least_direct_gap_slope_with_log_volume_eV": -6.87, "hydrostatic_bulk_modulus_GPa": 172}, "structure": {"cell": {"a": 5.205, "c": 14.033}, "sites": [["Mg", "3a", 0, 0, 0], ["Mg", "3a", 0, 0, 0.4952], ["Sc", "3a", 0, 0, 0.2098], ["Sb", "3a", 0, 0, 0.7025], ["O", "9b", 0.0339, 0.3464, 0.7706], ["O", "9b", 0.041, 0.6709, 0.275]], "relaxed_in": "r²SCAN", "starting_structure": "a calculated one from the Alexandria database"}, "ground_state": {"method": "r²SCAN", "program": "dft", "energy_above_hull_meV_per_atom": 0, "band_gap_eV": 4.64, "band_gap_with_spin_orbit_eV": 4.64, "magnetic_order": "none"}, "notes_on_the_results": {"notes": ["With 2% less and more volume (steps of 0.02 in ln V), and the shape and atoms relaxed, the pressure changes by +3.58 and −3.30 GPa, which is a bulk modulus of 172 GPa. Each 1% of volume changes a by 0.31% and c by 0.38%.", "The r²SCAN gap changes by +144 meV when squeezed and by −145 meV when stretched, so dE/d ln V is −7.22 eV and dE/dP is 42.0 meV per GPa.", "The least direct gap changes by +135 meV when squeezed and by −139 meV when stretched, so its dE/d ln V is −6.87 eV and its dE/dP is 40.0 meV per GPa."]}, "run_times": {"this_property": ["r²SCAN relaxation in a fixed cell, 5 runs (10 atoms, 7×7×7 k-mesh): from 7 s (2 steps) to 25 s (5 steps) on 16 vCPUs (AMD EPYC), summing to 66 s.", "r²SCAN single point with band energies, 3 runs (10 atoms, 98 k-points): from 11 s (bands at 42 k-points) to 11 s (bands at 52 k-points) on 4 vCPUs (AMD EPYC), summing to 33 s.", "Together these used 20 vCPU-minutes."]}}